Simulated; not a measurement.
{"step": "Si2* → 2 Si*", "face": "tetragonal MoSi₂(112)", "about": "Part of a survey of atoms and small clusters of C, B, Si and P, some with N or O, which a precursor or co-reactant might leave in the thermal atomic layer deposition of MoSi2 on itself. The slab was cut from the crystal at rev-vdW-DF2's lattice (a = 3.215, c = 7.867 Å), and is 8.3 Å thick, with its lowest 57% of atoms held and Si outermost. In rev-vdW-DF2 it had the lowest surface energy of 19 endings of 9 low-index faces that aren't polar, each in its smallest cell, at chemical potentials midway between those of the film's equilibria with its two neighbouring solids. In rev-vdW-DF2's tests of this slab with Cl, CO and an adatom, a finer k-mesh than the energies' moved an energy of adsorption by up to 0.02 eV (1.8%), a wider cell (where the site was the same) by 0.03 eV (2.3%), and more held layers by 0.09 eV (7.4%), where the percentages are of those energies' mean size. Its outer atoms shift off their symmetric places, in patterns that lie within 0.02 eV a cell of one another. The film is taken to be this form of the crystal, though it may grow in another, or be amorphous.", "method": "Plane-wave PAW DFT in our DFT code. rev-vdW-DF2 made the structures and vibrations, from starts that learned potentials proposed, and r²SCAN+rVV10, optB88-vdW and RPBE are single points on those structures. optB88-vdW is close kin to rev-vdW-DF2, so their agreement shows little, and RPBE has no dispersion, so it binds large fragments too weakly. A star marks what is adsorbed. Each fragment is alone in its cell on a clean face, where a film that grows is crowded and rough. Energies are electronic, with no zero-point energy unless they say so. The slab is Mo24Si60, with its lowest 48 atoms held, in a cell of 1.24 nm² by 22.5 Å, with a dipole correction. Its k-mesh is 2×2 shifted for structures and 3×3 for energies, which are extrapolated from a Gaussian smearing of 0.2 eV. Each energy had a search for lower electronic states. rev-vdW-DF2's also tested for a magnet, and the other methods have spin only where it found one. Wavenumbers are with the slab held still, so by the reduced mass the stretch of a bond to one of its atoms is too low, by up to about half where that atom is much the lighter. Reactants and products are each at their lowest found, and apart, from runs that aren't among those timed here. Atoms count as bonded within 1.22 times the sum of their covalent radii plus 0.1 Å, and hollows of different stacking aren't told apart.", "search": "The learned potential PET-MAD began 18 scans and 40 guesses with the bonds half made, and refined the lowest, which it also tried at 24 other places. Another learned potential climbed from 32 copies of the lowest tops. DFT tried 3 of the lowest paths, and a lower one may exist. Moves between sites and conformers are taken to be faster than the step. One calculator jumped between all these structures, which is the likely cause of any warning on its trajectory's energy.", "known_errors": ["Against 15 barriers of small molecules on Ru, Rh, Ir and NiAl, derived from measurements (three are those of functionals that match molecular beams, one of them RPBE), the mean absolute error was 0.41 eV (46% of the mean size) in rev-vdW-DF2, 0.50 (55%) in r²SCAN+rVV10, 0.35 (39%) in optB88-vdW and 0.16 (18%) in RPBE. On average rev-vdW-DF2 put the 7 from the gas 0.56 eV (77%) too low, the 5 splittings on the surface 0.29 eV (31%) too low and the 3 recombinations 0.28 eV (22%) too high. In rev-vdW-DF2, 29 differences between them of over 0.2 eV (0.87 on average) were 58% off, and 86% had the right sign. So rev-vdW-DF2 missed our pass mark (0.2 eV and 25%, with differences under 50% off and 85% right in sign). RPBE met it. Trends between faces are barely tested. No measured case had a halogen, a precursor or a large ligand, or was on Mo or a silicide.", "No measured case had B, Si, P, a bare cluster or a C–C scission, and the error in an energy of formation grows with each atom.", "A random 162 steps were searched again on PET-MAD alone, about three times as hard and from another seed. In rev-vdW-DF2 its top was over 0.1 eV lower (about 14% of a typical barrier) in 24, and that much higher in 11. Only 10 of the lower ones were converged saddles that lead to the products, and those were at most 0.5 eV lower.", "As a test of the program alone, VASP made r²SCAN+rVV10 single points on the same structures for 1099 steps of smaller fragments without spin. Its barriers differed from our DFT code's by a mean 0.004 eV (0.6% of their mean size), and by at most 0.03."], "outcome": "The top is a saddle that was converged on DFT's forces, with a negative curvature along its mode. DFT relaxations from its two sides gave the structures before and after it. Those could stop at 0.05 eV/Å, so either may be a shelf and no true minimum.", "top_above_the_reactants_eV": {"rev-vdW-DF2": 0.22, "r²SCAN+rVV10": 0.33, "optB88-vdW": 0.27, "RPBE": 0.21, "range": "0.12 eV, 47% of their mean size (0.11 eV without RPBE)"}, "reaction_energy_eV": {"rev-vdW-DF2": 0.05, "r²SCAN+rVV10": 0.08, "optB88-vdW": 0.17, "RPBE": 0.01, "range": "0.16 eV, of values near zero (0.12 eV without RPBE)", "signs": "too near zero to tell"}, "rates": {"about": "By transition-state theory, at kT/h over the highest in free energy of the top and the two sides, with no tunnelling, diffusion or count of equivalent paths. Where two fragments meet, a constant is per site, and is to be multiplied by both coverages. The adsorbate's atoms vibrate harmonically on a rigid slab, with imaginary modes and those under 50 cm⁻¹ raised to that, which understates the entropy of what is loosely bound.", "°C": [200, 300, 400], "forward": {"rev-vdW-DF2_zero_point_change_to_the_top_eV": -0.02, "rev-vdW-DF2_prefactor_over_the_top_at_300_°C_per_s": "6.6e+12", "log10_rate_constant_per_s": {"rev-vdW-DF2": [10.7, 11.1, 11.4], "r²SCAN+rVV10": [9.6, 10.2, 10.6], "optB88-vdW": [10.1, 10.6, 11.0], "RPBE": [10.8, 11.1, 11.4], "range": [1.2, 0.9, 0.8], "range_without_RPBE": [1.1, 0.9, 0.8]}}, "backward": {"rev-vdW-DF2_zero_point_change_to_the_top_eV": 0.0, "rev-vdW-DF2_prefactor_over_the_top_at_300_°C_per_s": "3.0e+12", "log10_rate_constant_per_s": {"rev-vdW-DF2": [10.8, 11.1, 11.3], "r²SCAN+rVV10": [9.9, 10.4, 10.7], "optB88-vdW": [11.4, 11.6, 11.7], "RPBE": [10.3, 10.7, 11.0], "range": [1.5, 1.2, 1.0], "range_without_RPBE": [1.5, 1.2, 1.0]}}}, "in_rev-vdW-DF2": {"apart": {"Si2*": "Si to 1 Mo and 2 Si (×2)", "Si*": "Si to 1 Mo and 4 Si"}, "along_the_path": {"before": {"eV_against_the_top_on_the_structures_mesh": -0.21, "parting_Si1–Si2_Å": 2.41, "bonded": "Si to 1 Mo and 2 Si (×2)"}, "top": {"eV_against_the_top_on_the_structures_mesh": 0.0, "parting_Si1–Si2_Å": 3.25, "bonded": "Si to 1 Mo and 2 Si; Si to 1 Mo and 4 Si"}, "after": {"eV_against_the_top_on_the_structures_mesh": -0.03, "parting_Si1–Si2_Å": 3.33, "bonded": "Si to 1 Mo and 3 Si; Si to 1 Mo and 4 Si"}}, "at_the_top": {"bonds_to_the_slab_Å": {"Si1–Si(s)": [2.33, 2.39], "Si1–Mo(s)": [2.78], "Si2–Si(s)": [2.51, 2.55, 2.57, 2.64], "Si2–Mo(s)": [2.87]}, "bader_charge_e": 0.16, "bader_charges_e": {"Si1": 0.14, "Si2": 0.02}, "work_function_eV": {"clean": 4.58, "with_it": 4.83}, "d_band_centre_of_the_bonded_atoms_when_clean_eV": -0.28, "largest_move_of_a_slab_atom_Å": 0.73, "wavenumbers_cm-1": "119 136 208 232 237 299", "structure_Å": "Si1 0.00 0.00 1.35; Si2 0.67 -3.12 0.75; Mo(s) 0.21 -1.07 -1.21; Si(s) -0.72 1.36 -0.40; Si(s) 2.03 0.42 0.16; Si(s) 0.96 -3.47 -1.78; Si(s) 2.58 -1.89 -0.41; Si(s) -0.68 -5.02 -0.48; Si(s) -1.61 -2.19 0.25"}}, "doubts": ["Some of these results are doubtful; see the notes after them."], "notes_on_the_results": {"doubts": ["Si2* moves distant atoms of the slab by up to 0.43 Å, so its energy may include a change of the face itself.", "On a rigid slab the saddle has no imaginary mode, so its lowest one is left out of the rates.", "The top moves distant atoms of the slab by up to 0.45 Å, so its energy may include a change of the face itself."]}, "run_times": ["a search for a fragment's poses with the learned potential PET-MAD (86 atoms): 150 s on 16 vCPUs (Intel Xeon).", "a search for a step's saddles with the learned potential PET-MAD (86 atoms): 943 s on 16 vCPUs (Intel Xeon).", "rev-vdW-DF2 search for a saddle and its ends in our DFT code, with the learned potential PET-MAD choosing the steps, 2 runs (86 atoms): 325 to 444 s each on 16 vCPUs (AMD EPYC, Intel Xeon).", "rev-vdW-DF2 relaxation of a slab in our DFT code (84 atoms): 23 s on 16 vCPUs (AMD EPYC).", "rev-vdW-DF2 single point on a slab in our DFT code, with a search for lower electronic states, 3 runs (84 to 86 atoms): 14 to 302 s each on 16 vCPUs (AMD EPYC, Intel Xeon).", "r²SCAN+rVV10 single point on a slab in our DFT code, with a search for lower electronic states, 2 runs (84 to 86 atoms): 67 to 212 s each on 16 vCPUs (AMD EPYC, Intel Xeon).", "optB88-vdW single point on a slab in our DFT code, with a search for lower electronic states, 2 runs (84 to 86 atoms): 36 s each on 16 vCPUs (AMD EPYC).", "RPBE single point on a slab in our DFT code, with a search for lower electronic states, 2 runs (84 to 86 atoms): 15 to 78 s each on 16 vCPUs (AMD EPYC, Intel Xeon).", "searches for saddles and their ends with a learned potential, and not DFT (86 atoms): 21 s on one shared H100.", "rev-vdW-DF2 force constants of an adsorbate by finite differences in our DFT code (86 atoms): 166 s on 16 vCPUs (Intel Xeon)."]}